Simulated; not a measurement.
{"material": "amorphous Si₆₈Al₁₉Zr₁₃ oxide", "nominal_atomic_percent": {"Al": 6.54, "O": 65.58, "Si": 23.41, "Zr": 4.48}, "how_its_cells_were_made": "The learned potential PET-MAD-S 1.6 cooled 6 melts of about 99 atoms (starting temperature 3600 to 4500 K) at 79 to 98 K/ps, with its pressure corrected to DFT's, to 45% of their starting temperature, and then to 300 K in a few ps. VASP, in r²SCAN+rVV10 without spin, then relaxed each glass's atoms and volume at 0 K. Springs kept the hot anions from pairing. So fast a quench leaves more disorder than a real glass has, and the composition may really crystallise or unmix.", "cell": "Number 3 of 6. One cell's values scatter about the glass's.", "atoms_in_the_cell": {"Al": 8, "O": 66, "Si": 23, "Zr": 4}, "structure": {"method": "A learned potential's quench, last relaxed in r²SCAN+rVV10 by our DFT code.", "cubic_cell_side_angstrom": 11.501, "positions_angstrom": {"Al": [[1.64, 6.68, 7.35], [8.09, 6.32, 0.71], [0.76, 0.19, 7.96], [2.77, 9.67, 8.2], [3.38, 3.7, 10.53], [6.94, 3.93, 3.03], [11.44, 3.19, 5.16], [4.33, 8.12, 3.76]], "O": [[10.67, 1.72, 1.72], [6.46, 11.45, 1.99], [4.47, 7.67, 10.33], [7.56, 9.0, 5.71], [10.81, 1.05, 8.1], [2.86, 7.85, 8.24], [11.38, 7.56, 0.8], [0.9, 6.71, 3.63], [4.39, 10.09, 8.78], [4.31, 5.59, 8.58], [4.11, 2.17, 10.57], [7.78, 11.44, 4.72], [2.66, 11.0, 3.91], [7.39, 5.14, 1.82], [9.93, 2.24, 5.36], [9.99, 10.34, 5.67], [8.67, 7.83, 1.45], [7.51, 6.34, 6.02], [1.72, 9.73, 1.79], [1.0, 11.15, 5.93], [6.52, 6.86, 0.09], [5.11, 9.66, 3.41], [6.37, 2.17, 0.43], [5.36, 7.87, 5.27], [8.73, 2.32, 9.02], [10.9, 4.76, 4.66], [8.99, 9.38, 3.49], [7.53, 2.24, 2.83], [9.86, 6.96, 3.67], [3.09, 1.36, 5.68], [1.22, 10.18, 8.57], [7.39, 3.97, 4.81], [2.81, 5.73, 6.47], [3.93, 11.18, 1.58], [4.0, 4.86, 0.08], [7.57, 4.26, 7.53], [5.44, 7.87, 7.84], [5.25, 4.11, 2.83], [9.48, 5.83, 11.36], [5.34, 4.92, 6.19], [7.27, 7.38, 3.62], [0.32, 9.16, 4.12], [2.15, 1.21, 8.02], [0.72, 2.47, 3.79], [10.96, 5.26, 1.99], [0.86, 7.7, 6.2], [0.66, 5.84, 8.47], [6.58, 9.21, 10.09], [4.43, 6.98, 2.51], [3.41, 10.26, 6.45], [0.49, 5.26, 11.04], [11.23, 11.5, 3.56], [2.03, 3.85, 9.56], [6.62, 10.57, 7.83], [5.45, 9.19, 0.87], [2.8, 8.31, 4.49], [1.13, 3.08, 6.42], [6.24, 2.71, 9.24], [7.25, 1.85, 6.84], [10.62, 10.7, 0.79], [8.51, 0.77, 0.73], [1.62, 0.86, 1.92], [3.66, 3.32, 7.32], [5.95, 0.27, 10.2], [10.55, 1.32, 10.64], [10.98, 3.55, 9.22]], "Si": [[5.66, 1.84, 10.49], [5.79, 8.24, 11.12], [4.3, 7.2, 8.79], [10.94, 5.99, 0.51], [5.28, 10.36, 1.97], [7.45, 2.75, 8.17], [2.5, 11.07, 2.28], [1.3, 7.87, 4.68], [0.64, 4.64, 9.53], [11.04, 5.82, 3.5], [8.57, 10.08, 4.92], [6.93, 7.55, 5.17], [8.69, 7.84, 3.01], [10.11, 0.73, 0.56], [6.94, 4.83, 6.16], [0.33, 1.36, 2.77], [2.63, 11.35, 5.46], [5.91, 10.47, 9.3], [7.21, 1.28, 1.5], [3.99, 4.87, 7.09], [10.32, 2.08, 9.22], [2.45, 2.32, 6.9], [11.37, 10.56, 4.86]], "Zr": [[5.15, 5.51, 1.5], [5.4, 9.48, 6.75], [8.12, 1.89, 5.06], [11.36, 9.21, 1.81]]}}, "density": {"method": "The volume that VASP's r²SCAN+rVV10 gave after the learned potential's quench.", "known_error": "It was 4% from the measured density (root mean square) in 45 oxide glasses and dense films.", "caution": "Some of these results are doubtful; see the notes after them.", "g_per_cm3": 2.49, "notes_on_the_results": {"caution": ["In this cell, 6.5% of the volume lies over 2.2 Å from any atom, where another cell of this glass has 0%. Such holes can put the density, the conductivity and the dielectric constants far under a dense film's."]}}, "thermal_conductivity": {"method": "Calculated by the harmonic theory of Allen and Feldman, in r²SCAN+rVV10 without spin, by our plane-wave PAW DFT code. That relaxed the cell's atoms again at its volume, to 0.003 eV/Å, and found its force constants by perturbation theory, at 500 eV and Γ. They were interpolated to 4×4×4 wavevectors, with the long-ranged forces of the Born charges. A mode's diffusivity sums its couplings to the others by the heat flux, and we gave that sum's delta function a Gaussian's standard deviation of 1.4 meV, which is four spacings of the lower half of the modes. The modes have Bose–Einstein statistics, and the structure is frozen at every temperature. Anharmonicity, the long free paths of sound waves, any electrons' heat and a film's interfaces are left out.", "known_error": "It usually reads low, and it failed its check on films. For about 55 bulk oxide glasses at room temperature, it gave a median 0.8 of the measured value, and 0.65 to 1.1 for eight in ten. About a quarter of those were measured as diffusivities, which we multiplied by our own heat capacities. For 19 oxide and nitride films the median was 0.8 too, but that range was 0.5 to 1.6, and it predicted the changes between one laboratory's films no better than assuming none. In–Zn and In–Ga–Zn oxides read 0.45 to 0.75, and no oxide of Hf or Zr could be checked. Other temperatures are nearly unchecked, and the cold values can be much lower still, as Si₃N₄'s was at 100 K.", "at_300_k_w_per_m_k": 0.752, "along_x_y_and_z_at_300_k_w_per_m_k": [0.705, 0.855, 0.696], "by_temperature_w_per_m_k": {"100 K": 0.384, "150 K": 0.527, "200 K": 0.627, "250 K": 0.698, "300 K": 0.752, "400 K": 0.826, "500 K": 0.873, "600 K": 0.904}}, "dielectric_response": {"method": "Perturbation theory in r²SCAN+rVV10 by our DFT code, on a shifted 2×2×2 mesh, with the ions' part from the harmonic modes at Γ. One soft mode can dominate that part in a cell.", "known_error": "These weren't themselves checked against measurements. In 356 oxide cells both constants were a median 2% above those of a method in VASP, whose static constant erred by about 25% against measured oxides. That one was 1.6 to 1.8 times too high for five of nine films with much La or Zr, and only 0.4 to 0.6 of the four highest measured constants, those of Nb₂O₅, SrTa₂O₆, LaLuO₃ and a bismuth borate.", "electronic_dielectric_constant": 2.34, "static_dielectric_constant": 4.88, "mean_born_charges_e": {"Al": 2.61, "O": -1.68, "Si": 3.22, "Zr": 3.94}}, "run_times": ["r²SCAN+rVV10 relaxation, perturbation theory with a field and Allen–Feldman sums in our DFT code (101 atoms): 503 s on 16 vCPUs (AMD EPYC)."]}